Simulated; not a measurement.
{"subject": "Diffusion of one Al adatom on Au(111)", "series": ["Adatoms on Au(111), in which the adatom changes", "Al adatoms on metals' close-packed faces, in which the substrate's metal changes"], "substrate": "The cell has Au₆₄ and one adatom, in 11.60 × 11.60 Å at 60°, and is 22.6 Å high. It was cut from the fcc crystal (a = 4.101 Å in r²SCAN+rVV10), with close-packed rows along x, and its lowest 32 atoms are held. The clean slab was relaxed in each semilocal method, also from one random shake, which found nothing lower by over 0.02 eV. No other reconstruction was tried, whatever the real face does.", "method": {"r²SCAN+rVV10": "Plane-wave PAW in the DFT code, with a cutoff of 450 eV (the middle of a smooth one), 3 × 3 k-points centred on Γ, Gaussian smearing of 0.15 eV extrapolated to zero, and a dipole correction. Sites and saddles were run without spin, unless a test of each found a lower magnetic state. Each site and saddle is converged to 0.03 eV/Å on DFT's own forces, and each saddle's DFT curvature along its path is negative or nearly zero, unless a doubt says otherwise. Forces had an SCF tolerance of 1e-6 eV an atom, which is looser than the default. Each energy had the default, and the program's search for lower electronic states.", "PBEsol": "Converged in the same way at its own lattice constant (-0.4%), with a cutoff of 420 eV. Its points began at r²SCAN+rVV10's, and it had no search of its own for other sites or paths.", "RPBE": "Converged in the same way at its own lattice constant (+2.4%), with a cutoff of 420 eV. Its points began at r²SCAN+rVV10's, and it had no search of its own for other sites or paths.", "search": "The learned potential PET-MAD-S v1.6.0, corrected to this case's 24 r²SCAN+rVV10 points, proposed the structures. From 6 unlike places it found 2 sites and traced 1 path between sites, and 4 exchanges with one surface atom, of which DFT followed the lowest if it came within about 0.6 eV of the hops. Every energy here is DFT's, but which sites a saddle joins, and the stability of each point in other directions, rest on that corrected potential.", "left_out": "The energies have no zero-point or thermal part, and no spin–orbit coupling. The cell is neutral, and the surface has no defects but those named."}, "known_errors": ["Against 87 measured barriers on flat faces, mostly of metals, r²SCAN+rVV10's median error is 26% (0.08 eV), more often too high than too low, which misses our mark of 20%. Between cases that share an adatom or a substrate and differ by over 0.1 eV, it has the right order in 169 of 186 pairs, with a mean error of 47% of the mean difference. The measurements have errors too, and those of different laboratories sometimes differ severalfold. On the 67 that all three have, the median errors are 25% in r²SCAN+rVV10, 26% in PBEsol and 19% in RPBE.", "Against 26 measured adsorption energies of metal atoms, nearly all on metals, r²SCAN+rVV10's median error is 26% (0.53 eV; always guessing the measured median gives 15%), and it binds too strongly in 21. That misses our mark of 10%.", "A harder search from other starts, begun on another potential, was made for 24 random cases of this sort. It changed none of 31 barriers by over 0.03 eV, and 2 more had a value in only one of the searches. Rearranged structures are only met by chance, and it met one over 0.1 eV below the usual search's lowest in 1 of those cases. In one its lowest site was 1.6 eV (20%) higher.", "In 15 random cases on flat metals, two more layers with a finer k-mesh and more vacuum changed barriers by a mean of 0.01 eV (2% of their mean size) and at most 0.03 eV, and adsorption energies by a mean of 0.04 eV (1% or less of their mean size) and at most 0.14 eV. In 1 case the larger cell gave no barrier. In one more the two cells' lowest sites were unlike structures, 2.8 eV apart.", "In 11 random cases on flat metals, a wider cell changed barriers by a mean of 0.01 eV (3% of their mean size) and at most 0.07 eV, and adsorption energies by a mean of 0.04 eV (1% of their mean size) and at most 0.11 eV. In one more the two cells' lowest sites were unlike structures, 1.1 eV apart."], "meanings": "An adsorption energy is from the clean slab and the free atom, and is negative where the atom binds. A barrier for hopping is the highest saddle on the lowest route that was found from the adatom's lowest site to a copy of it, less that site's energy. A structure counts as rearranged, and not as a site, if an atom of the slab has left its place, or if the adatom lies over 2 Å below where it would touch the slab from above (by covalent radii). In an exchange the adatom takes a surface atom's place, and that atom becomes the adatom. Its barrier also counts from the lowest site.", "energies_eV": {"barrier for hopping, in the easiest direction": {"r²SCAN+rVV10": 0.086, "PBEsol": 0.092, "RPBE": 0.053}, "barrier for exchange with a surface atom": {"r²SCAN+rVV10": 0.198, "PBEsol": 0.322, "RPBE": 0.05}, "adsorption energy": {"r²SCAN+rVV10": -3.529, "PBEsol": -3.686, "RPBE": -2.884}}, "agreement_between_methods": ["The barrier for hopping spans 0.039 eV among these 3 methods, or 51% of their mean size.", "The adsorption energy spans 0.802 eV among these 3 methods, or 24% of their mean size.", "Of the easiest hop and exchange, the easiest hop is lower in r²SCAN+rVV10 and PBEsol, while the two lie within 0.02 eV in RPBE.", "They agree on the sign of each energy that more than one of them gives."], "rates_per_second": {"about": "At 25, 100, 250 and 400 °C, for crossing one copy of that saddle from the site that its barrier counts from, by transition-state theory with no tunnelling or recrossing. Every method takes r²SCAN+rVV10's prefactors, which treat the adatom alone, on a held slab, as a quantum harmonic oscillator. The prefactors haven't been checked against measurements, and an error of 0.1 eV in a barrier changes a rate 49-fold at 25 °C and 5.6-fold at 400 °C.", "hopping, in the easiest direction": {"prefactor": "3.8e12, 3.8e12, 3.8e12, 3.8e12 (from vibrations of 5.5, 5.5 and 7.4 THz at the site, and 7.5 and 7.9 THz across the saddle)", "note": "The barrier is under 3 kT from 25 °C in RPBE, and from 100 °C in r²SCAN+rVV10 and PBEsol. The motion is then no longer by separate hops, and the rate is only a scale.", "r²SCAN+rVV10": "1.3e11, 2.6e11, 5.6e11, 8.6e11", "PBEsol": "1.1e11, 2.2e11, 4.9e11, 7.8e11", "RPBE": "4.8e11, 7.3e11, 1.2e12, 1.5e12", "fastest_over_slowest": "4.6, 3.4, 2.4, 2"}, "exchange with a surface atom": {"prefactor": "3.8e12, 3.8e12, 3.8e12, 3.8e12 (assumed to be that for hopping in the easiest direction, so these rates may be tenfold off or more)", "note": "The barrier is under 3 kT from 25 °C in RPBE. The motion is then no longer by separate hops, and the rate is only a scale.", "r²SCAN+rVV10": "1.7e9, 8.0e9, 4.7e10, 1.3e11", "PBEsol": "1.4e7, 1.7e8, 3.0e9, 1.5e10", "RPBE": "5.4e11, 8.0e11, 1.3e12, 1.6e12", "fastest_over_slowest": "4.0e4, 4.7e3, 4.2e2, 1.1e2"}}, "routes_in_r²SCAN+rVV10": {"barrier for hopping, in the easiest direction": "Routes of this height span the whole plane. On the corrected potential one of them has 2 moves, of 1.7 and 1.7 Å, and advances by (-1.4, -2.5) Å.", "barrier for exchange with a surface atom": "On the corrected potential the Au atom that is pushed out ends 2.7 Å from where the adatom was."}, "sites_and_saddles_in_r²SCAN+rVV10": {"lowest site": {"place": "an fcc hollow (above no atom of the second layer)", "nearest_neighbours_A": "3 Au at 2.47", "height_over_the_clean_slab's_outermost_atom_A": 1.73, "most_displaced_atom_of_the_slab": "Au, by 0.15 Å", "adatom's_Bader_charge_e": 1.32, "adatom's_Hirshfeld_moment_muB": 0.0, "change_in_the_work_function_eV": -0.31, "atoms_around_the_adatom_A": "Al 0.00 0.00 0.00; Au 0.00 1.81 -1.68; Au 1.57 -0.91 -1.68; Au -1.57 -0.91 -1.68; Au 2.90 1.68 -1.72; Au -2.91 1.68 -1.72; Au 0.00 -3.36 -1.72"}, "saddle of the hop": {"energy_over_the_lowest_site_eV": 0.086, "place": "a bridge", "nearest_neighbours_A": "2 Au at 2.41, 1 Au at 2.79, 1 Au at 2.83", "height_over_the_clean_slab's_outermost_atom_A": 1.64, "most_displaced_atom_of_the_slab": "Au, by 0.29 Å", "adatom's_Bader_charge_e": 1.33, "adatom's_Hirshfeld_moment_muB": 0.0, "change_in_the_work_function_eV": -0.31, "adatom's_rough_share_of_the_motion_along_the_path": 0.92, "atoms_around_the_adatom_A": "Al 0.00 0.00 0.00; Au -0.90 1.48 -1.67; Au 0.83 -1.52 -1.67; Au 2.03 1.17 -1.50; Au -2.07 -1.20 -1.51; Au 0.69 0.40 -3.99"}, "saddle of the exchange": {"energy_over_the_lowest_site_eV": 0.198, "nearest_neighbours_A": "1 Au at 2.34, 1 Au at 2.42, 1 Au at 2.43", "height_over_the_clean_slab's_outermost_atom_A": 1.53, "most_displaced_atom_of_the_slab": "Au, by 1.22 Å, with its neighbours 1 Al at 2.34, 2 Au at 2.68 Å", "adatom's_Bader_charge_e": 1.64, "adatom's_Hirshfeld_moment_muB": 0.0, "change_in_the_work_function_eV": -0.26, "adatom's_rough_share_of_the_motion_along_the_path": 0.17, "atoms_around_the_adatom_A": "Al 0.00 0.00 0.00; Au -1.98 -1.14 -0.53; Au 0.11 1.87 -1.54; Au 1.68 -0.85 -1.53; Au -2.76 1.57 -1.48; Au -0.02 -3.18 -1.48; Au 3.01 1.74 -1.55; Au -1.36 0.84 -3.86; Au 0.05 -1.60 -3.86"}, "end of the exchange": {"nearest_neighbours_A": "1 Au at 2.38, 2 Au at 2.58, 2 Au at 2.61, 2 Au at 2.83", "height_over_the_clean_slab's_outermost_atom_A": -0.25, "most_displaced_atom_of_the_slab": "Au, by 1.92 Å, with its neighbours 1 Al at 2.38, 2 Au at 2.73 Å", "place": "in the place of the atom that it pushed out", "adatom's_Bader_charge_e": 2.09, "adatom's_Hirshfeld_moment_muB": 0.0, "change_in_the_work_function_eV": -0.21, "atoms_around_the_adatom_A": "Al 0.00 0.00 0.00; Au -1.30 -0.74 1.86; Au 2.55 -0.21 0.29; Au 1.10 2.32 0.29; Au 1.06 -1.06 -2.14; Au -0.39 1.45 -2.14; Au 0.99 -2.64 0.27; Au -1.79 2.18 0.27; Au -1.79 -1.03 -2.03; Au -1.92 -2.86 0.26; Au -3.44 -0.23 0.26; Au 2.53 1.46 -2.14; Au -0.40 -3.57 -2.12; Au -3.29 1.44 -2.12"}, "other site 1": {"energy_over_the_lowest_site_eV": 0.018, "place": "an hcp hollow (above an atom of the second layer)", "nearest_neighbours_A": "3 Au at 2.47", "height_over_the_clean_slab's_outermost_atom_A": 1.69, "most_displaced_atom_of_the_slab": "Au, by 0.16 Å", "adatom's_Bader_charge_e": 1.34, "adatom's_Hirshfeld_moment_muB": 0.0, "change_in_the_work_function_eV": -0.32, "atoms_around_the_adatom_A": "Al 0.00 0.00 0.00; Au 0.00 -1.83 -1.65; Au 1.59 0.92 -1.65; Au -1.59 0.92 -1.65; Au -2.91 -1.68 -1.69; Au 0.00 3.36 -1.69; Au 2.91 -1.68 -1.69; Au 0.00 0.00 -4.03"}}, "clean_surface": {"work_function_eV": {"r²SCAN+rVV10": 5.18, "PBEsol": 5.23, "RPBE": 4.95}, "top_layer's_d_band_centre_from_the_Fermi_level_eV": {"r²SCAN+rVV10": {"Au": -3.71}}}, "free_atom": {"moment_muB": {"r²SCAN+rVV10": 1.0, "PBEsol": 1.0, "RPBE": 1.0}}, "run_times": ["r²SCAN+rVV10 relaxation of a bulk metal in the DFT code (1 atoms): 8 s on 8 vCPUs (AMD EPYC).", "r²SCAN+rVV10 relaxation of a clean slab (64 atoms): 400 s on 16 vCPUs (AMD EPYC).", "search for sites and paths on the learned potential PET-MAD-S v1.6.0 (65 atoms): 125 s on 8 vCPUs (AMD EPYC).", "r²SCAN+rVV10 single points that steer the search in the DFT code, 4 runs (65 atoms): 33 to 127 s each on 16 vCPUs (AMD EPYC).", "search for sites and paths on the learned potential PET-MAD-S v1.6.0, corrected to the DFT points so far, 6 runs (65 atoms): 175 to 363 s each on 8 vCPUs (AMD EPYC).", "r²SCAN+rVV10 points that settle a minimum, and its search for lower states, in the DFT code, 3 runs (65 atoms): 313 to 405 s each on 16 vCPUs (AMD EPYC).", "r²SCAN+rVV10 points that settle a saddle, and its search for lower states, in the DFT code, 3 runs (65 atoms): 372 to 492 s each on 16 vCPUs (AMD EPYC).", "r²SCAN+rVV10 single point of a clean slab, with the search for lower states, in the DFT code (64 atoms): 299 s on 16 vCPUs (AMD EPYC).", "r²SCAN+rVV10 states of a free atom in the DFT code (1 atoms): 222 s on 8 vCPUs (AMD EPYC).", "r²SCAN+rVV10 single points for the adatom's vibrations in the DFT code, 2 runs (65 atoms): 173 to 183 s each on 16 vCPUs (AMD EPYC).", "PBEsol relaxation of a bulk metal in the DFT code (1 atoms): 7 s on 8 vCPUs (AMD EPYC).", "PBEsol relaxation of a clean slab, 2 runs (64 atoms): 18 to 185 s each on 16 vCPUs (AMD EPYC).", "PBEsol single point of a clean slab, with the search for lower states, in the DFT code (64 atoms): 193 s on 16 vCPUs (AMD EPYC).", "PBEsol states of a free atom in the DFT code (1 atoms): 65 s on 8 vCPUs (AMD EPYC).", "PBEsol points that settle a minimum, and its search for lower states, in the DFT code, 2 runs (65 atoms): 163 to 186 s each on 16 vCPUs (AMD EPYC).", "PBEsol points that settle a saddle, and its search for lower states, in the DFT code, 2 runs (65 atoms): 219 to 275 s each on 16 vCPUs (AMD EPYC).", "RPBE relaxation of a bulk metal in the DFT code (1 atoms): 7 s on 8 vCPUs (AMD EPYC).", "RPBE relaxation of a clean slab, 2 runs (64 atoms): 19 to 195 s each on 16 vCPUs (AMD EPYC).", "RPBE single point of a clean slab, with the search for lower states, in the DFT code (64 atoms): 187 s on 16 vCPUs (AMD EPYC).", "RPBE states of a free atom in the DFT code (1 atoms): 41 s on 8 vCPUs (AMD EPYC).", "RPBE points that settle a minimum, and its search for lower states, in the DFT code, 2 runs (65 atoms): 207 to 233 s each on 16 vCPUs (AMD EPYC).", "RPBE points that settle a saddle, and its search for lower states, in the DFT code, 2 runs (65 atoms): 251 to 327 s each on 16 vCPUs (AMD EPYC)."]}